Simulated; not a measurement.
{"formula": "Ca6EuO(PO4)4", "space_group": "R-3m", "property": "electric field gradients and quadrupole couplings", "method": {"name": "r²SCAN", "program": "dft", "known_error": "In our tests on 74 crystals, none a known magnet or with a U, 83 quadrupole couplings lay typically 10% from the measured ones, but small ones can be far off, and in four salts with nearly degenerate d orbitals Fe's Mössbauer splittings were mostly 1.6 to 3 times too large."}, "notes": ["The gradients are for atoms at rest. Vzz is the tensor's principal value of largest size. A coupling is the size of eQVzz/h, for the isotope's tabulated quadrupole moment Q (Stone, IAEA, INDC(NDS)-0833, 2021). A site's number counts its element's sites in the structure's order.", "Spin–orbit coupling is left out, which can move the gradients at and beside Eu. In our tests it moved some heavy elements' by next to nothing, and Bi's in Bi₂Se₃ by over half.", "We haven't compared a gradient at Eu with measurement, so the known error doesn't cover it.", "The gradients are those of the magnetic state, whose order, uneven filling of the orbitals or slight distortion can give a site a gradient or an asymmetry that the structure's symmetry forbids. Where it makes a site's atoms differ, the largest is given. An NQR line leaves out the hyperfine field of that order, which would split it.", "The remaining notes are on the crystal's structure and ground state.", "r²SCAN can make the volume of a compound of divalent Eu 5% too small.", "r²SCAN puts europium's filled 4f states too high, so the real gap may be much wider than r²SCAN's.", "r²SCAN can choose the wrong magnetic order, or give one to a crystal that really has none."], "caution": "The crystal's structure or ground state is in some doubt; see the notes after the results.", "structure": {"cell": {"a": 7.045, "c": 24.989}, "sites": [["Ca", "18h", 0.1556, 0.8444, 0.4358], ["Eu", "3a", 0, 0, 0], ["P", "6c", 0, 0, 0.1321], ["P", "6c", 0, 0, 0.3178], ["O", "3b", 0, 0, 0.5], ["O", "6c", 0, 0, 0.1941], ["O", "6c", 0, 0, 0.3799], ["O", "18h", 0.1186, 0.8814, 0.7039], ["O", "18h", 0.1191, 0.8809, 0.1131]], "relaxed_in": "r²SCAN", "starting_structure": "a guess, made by putting other elements into another crystal's structure, and relaxing or resizing it with learned potentials"}, "values": {"sites": {"Ca": {"Vzz_1e21_V_per_m2": 2.62, "asymmetry": 0.49, "isotope": "43Ca", "quadrupole_coupling_size_MHz": 2.59, "highest_NQR_line_MHz": 0.541}, "Eu": {"Vzz_1e21_V_per_m2": 15.1, "asymmetry": 0.0, "isotope": "151Eu", "quadrupole_coupling_size_MHz": 329, "highest_NQR_line_MHz": 98.7}, "P1": {"Vzz_1e21_V_per_m2": 0.8, "asymmetry": 0.0}, "P2": {"Vzz_1e21_V_per_m2": 0.71, "asymmetry": 0.0}, "O1": {"Vzz_1e21_V_per_m2": 1.39, "asymmetry": 0.0, "Vzz_axis": "along c", "isotope": "17O", "quadrupole_coupling_size_MHz": 0.859, "highest_NQR_line_MHz": 0.258}, "O2": {"Vzz_1e21_V_per_m2": 7.11, "asymmetry": 0.0, "Vzz_axis": "along c (towards a neighbouring P)", "isotope": "17O", "quadrupole_coupling_size_MHz": 4.4, "highest_NQR_line_MHz": 1.32}, "O3": {"Vzz_1e21_V_per_m2": 8.21, "asymmetry": 0.0, "Vzz_axis": "along c (towards a neighbouring P)", "isotope": "17O", "quadrupole_coupling_size_MHz": 5.08, "highest_NQR_line_MHz": 1.53}, "O4": {"Vzz_1e21_V_per_m2": 7.85, "asymmetry": 0.03, "Vzz_axis": "towards a neighbouring P", "isotope": "17O", "quadrupole_coupling_size_MHz": 4.86, "highest_NQR_line_MHz": 1.46}, "O5": {"Vzz_1e21_V_per_m2": 7.74, "asymmetry": 0.12, "Vzz_axis": "towards a neighbouring P", "isotope": "17O", "quadrupole_coupling_size_MHz": 4.79, "highest_NQR_line_MHz": 1.43}}}, "ground_state": {"method": "r²SCAN", "program": "dft", "energy_above_hull_meV_per_atom": 5, "magnetic_order": "ferromagnetic", "kind_of_order_is_decided_in_this_method": false}, "notes_on_the_results": {"notes": ["By Löwdin's projections, O3's p orbital along the axis of Vzz holds 1.56 electrons, and the two across it 1.77 each on average; O4's p orbital along the axis of Vzz holds 1.56 electrons, and the two across it 1.76 each on average; O5's p orbital along the axis of Vzz holds 1.56 electrons, and the two across it 1.77 each on average. These counts move charge from anions to cations, so they compare only between sites with like neighbours, and to about 0.03 electron. In our tests such counts followed large changes of a gradient, but not always those of about 10%.", "The remaining notes are on the crystal's structure and ground state.", "The magnetic order is undecided, since the lowest states are too close to rank with confidence. The spins lie 7.0 Å or more apart and hardly couple, so they would be paramagnetic at all but the lowest temperatures.", "The gap depends on the order: in r²SCAN and on the same k-points, another state, with opposed spins and no net moment, has a gap that is 0.06 eV wider."]}, "run_times": {"this_property": ["r²SCAN single point with electric field gradients (28 atoms, 128 k-points, spin-polarised): 57 s on 16 vCPUs (Intel Xeon).", "r²SCAN single point (28 atoms, 128 k-points, spin-polarised): 41 s on 16 vCPUs (Intel Xeon).", "Together these used 26 vCPU-minutes."]}}